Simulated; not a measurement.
{"formula": "CaO", "space_group": "Fm-3m", "property": "point defect", "of": {"defect": "N on O's site"}, "method": {"name": "HSE06 supercell at one k-point, with the atoms held where r²SCAN left them after a search in PBEsol, and corrected for its size", "program": "VASP 6.6.1, with our DFT code for the band gap and the permittivities, and pydefect 0.10.1 for the correction", "known_error": "Only two deep acceptors' levels were checked, which were 0.06 and 0.13 eV deeper than measured."}, "notes": ["Charges from +1 to −1 were calculated, in a supercell of 54 atoms whose images lie 10.2 Å apart. There, at one mean-value k-point, away from Γ, VASP relaxed seven defect structures with PBEsol, and then, with r²SCAN, the best at each charge that the defect held. A relaxation stops, often at its first step in the second functional, once it is predicted to gain under 4 meV more in the first or 8 meV in the second, and that gain is counted. One that runs out of steps may have up to 50 meV left. The size correction (after Kumagai and Oba) uses a static permittivity of 14.0.", "Each charge's spin was chosen in PBEsol, at a k-point that splits degenerate levels, so a higher one may be the true one. Only the nearest neighbours are listed, so longer bonds may be left out.", "The remaining notes are on the crystal's structure and ground state.", "The gap in r²SCAN is typically 20 to 30% too narrow, by our tests."], "caution": "Some of these results are doubtful; see the notes after them.", "values": {"host_band_gap_eV": 5.31, "stable_charges": [1, 0, -1], "transition_levels": [{"charges": "+1/0", "above_valence_band_eV": 1.0, "below_conduction_band_eV": 4.31}, {"charges": "0/-1", "above_valence_band_eV": 2.48, "below_conduction_band_eV": 2.83}]}, "structure": {"cell": {"a": 4.795}, "sites": [["Ca", "4a", 0, 0, 0], ["O", "4b", 0.5, 0.5, 0.5]], "relaxed_in": "r²SCAN", "starting_structure": "a measured one from the Crystallography Open Database"}, "ground_state": {"method": "r²SCAN", "program": "our DFT code", "energy_above_hull_meV_per_atom": 0, "magnetic_order": "none"}, "notes_on_the_results": {"notes": ["VASP then ran HSE06 on three of the defect's structures and on the perfect cell, with the atoms held. Those are the states that were stable in r²SCAN or might become so, and the hybrid hasn't tested any other charge. The valence-band top is the perfect cell's highest level, moved by r²SCAN's step from its k-point to the true top, and the gap of 5.3 eV is HSE06's by our DFT code.", "As the Fermi level rises through the gap, the defect's charge goes from +1 to 0, then −1. (+1/0) lies 1.00 eV above the valence-band top and 4.31 eV below the conduction-band bottom. (0/−1) lies 2.48 eV above the valence-band top and 2.83 eV below the conduction-band bottom.", "Counting from the valence-band top, the study from r²SCAN's energies, in the same gap, has (+1/0) at 1.06 eV; (0/−1) at 2.46 eV.", "At a charge of −1, it has 6 Ca at 2.36 Å, where O had 6 Ca at 2.40 Å. At a charge of 0, with one unpaired electron and 85% of the atoms' spin on one N, it has 6 Ca at 2.43 Å, where O had 6 Ca at 2.40 Å. At a charge of +1, with two unpaired electrons and 81% of the atoms' spin on one N, it has 6 Ca at 2.50 Å, where O had 6 Ca at 2.40 Å.", "HSE06 often makes so wide a gap too narrow, by a few tenths of an eV or, in the widest, by over 2 eV, so levels may lie further from one edge or both than is given, and one just inside the true gap may be missed."]}, "run_times": {"this_property": ["Our DFT code, r²SCAN single point (2 atoms, 7×7×7 k-mesh): 4 s on 4 vCPUs (Intel Xeon).", "Our DFT code, HSE06 single point (2 atoms, 6×6×6 k-mesh): 2 s on 16 vCPUs (Intel Xeon).", "Our DFT code, r²SCAN single point with band energies (2 atoms, 9×9×9 k-mesh, bands at 4 k-points): 4 s on 4 vCPUs (Intel Xeon).", "Our DFT code, r²SCAN DFPT Γ-point phonons, permittivity and Born charges with their ground state (2 atoms, 7×7×7 k-mesh, 7×7×7 k-mesh for the density and further k-points of its own for the field's response): 7 s on 4 vCPUs (Intel Xeon).", "pydefect, finite-size charge corrections, 9 runs: 2 to 3 s each on 4 vCPUs, summing to 22 s.", "Its runs, timed or not, include those on the perfect crystal, and the semilocal search for the defect's structures."]}}